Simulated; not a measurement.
{"series": "Substitutional Pb at the perfect screw dislocation (glide set) in diamond-cubic elements", "what_changes": "the host", "about": "These values are gathered from the members' own records, and the series may have further members that aren't given here. A pair of members is compared in the methods that have both. The methods disagree on it if two put it in opposite orders, each by more than any stated margin, and it's otherwise too close to tell if one is within that margin. Signs are counted likewise. A percentage is null where the mean size is within the margin. Agreement between methods doesn't show that they're right.", "quantities": [{"quantity": "the binding energy at the best place found, with the Fermi level at mid-gap unless a note says otherwise, in eV (positive for attraction)", "methods_and_checks": ["Plane-wave PAW DFT, on periodic arrays of dislocations 1 to 4 nm apart. r²SCAN relaxed the structures, and the other methods are single points. This kind of calculation missed its small check against measurements. In Si, r²SCAN binds neutral O 44% and neutral B 90% more strongly than measured, and neutral Au 53% more weakly, though measurements average over sites. A weaker check of sites, mostly against images of nitride alloys, passed with 9 of 10: in eight cases in GaN, AlN and diamond (four from one experiment) r²SCAN puts the solute on the observed side of the core, as its size alone would, and in GaN it picks the dislocation that gathers more Al, but not the one that gathers more Mg. Binding energies in other hosts, and the charge levels, are unchecked."], "members": [{"member": "Si", "r²SCAN": 0.42, "HSE06": 0.4, "dielectric-dependent r²SCAN hybrid": 0.41}, {"member": "Ge", "note": "Its Fermi level is 48% of the way up the gap. In r²SCAN the clean cell would itself take up charge at that Fermi level, so the neutral line isn't the true reference there. Its record lists other doubts.", "r²SCAN": 0.34, "HSE06": 0.32, "dielectric-dependent r²SCAN hybrid": 0.34}], "agreement": {"margin": 0.03, "all methods": {"on_each_member's_sign": {"agree": 2, "disagree": 0}, "on_each_pair's_order": {"agree": 1, "disagree": 0}}, "HSE06 against r²SCAN": {"on_each_member's_sign": {"agree": 2, "disagree": 0}, "on_each_pair's_order": {"agree": 1, "disagree": 0}, "mean_difference": -0.02, "mean_absolute_difference_as_percent_of_the_mean_size": 5.3, "mean_absolute_difference_in_changes_between_members_as_percent_of_their_mean_size": 0.0}, "dielectric-dependent r²SCAN hybrid against r²SCAN": {"on_each_member's_sign": {"agree": 2, "disagree": 0}, "on_each_pair's_order": {"agree": 1, "disagree": 0}, "mean_difference": -0.005, "mean_absolute_difference_as_percent_of_the_mean_size": 1.3, "mean_absolute_difference_in_changes_between_members_as_percent_of_their_mean_size": 12.5}}}]}